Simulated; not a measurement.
{"formula": "Y6CrSi2S14", "space_group": "P1", "property": "Bader charges", "method": {"name": "r²SCAN, with Bader's analysis of the density", "program": "our DFT code", "known_error": "In our tests on over 100 crystals, our DFT code's and VASP's mean charges of an element differed by 0.01 e in the median, and by about 0.3 e at most, in perchlorates, where our DFT code's match a calculation with all the electrons."}, "notes": ["Sites are numbered by element in the order of the structure's list, and are given only where an element's atoms differ by 0.05 e or more.", "A Bader charge is not an oxidation state: in a salt it's usually smaller, and in an alloy it also counts how the atoms share the space.", "Our own script averages the atoms' charges, and gives any maximum of the density on a bond between two like atoms of a non-metal or metalloid to those atoms.", "The remaining notes are on the crystal's structure and ground state.", "r²SCAN can choose the wrong magnetic order, or give one to a crystal that really has none."], "caution": "The crystal's structure or ground state is in some doubt; see the notes after the results.", "values": {"mean_charges_e": {"Y": 2.05, "Cr": 1.2, "Si": 2.72, "S": -1.35}, "charges_of_unlike_sites_e": {"S1": -1.32, "S2": -1.3, "S3": -1.29, "S4": -1.37, "S5": -1.37, "S6": -1.38, "S7": -1.41, "S8": -1.31, "S9": -1.31, "S10": -1.32, "S11": -1.38, "S12": -1.38, "S13": -1.38, "S14": -1.41}, "mean_basin_volumes_Å3": {"Y": 14.5, "Cr": 10.9, "Si": 5.3, "S": 26.3}}, "structure": {"cell": {"a": 5.683, "b": 9.769, "c": 9.865, "alpha": 60.6, "beta": 89.62, "gamma": 89.98}, "sites": [["Y", "1a", 0, 0, 0], ["Y", "1a", 0.0005, 0.8987, 0.5878], ["Y", "1a", 0.0033, 0.482, 0.0967], ["Y", "1a", 0.5025, 0.3586, 0.8635], ["Y", "1a", 0.5047, 0.2547, 0.4543], ["Y", "1a", 0.506, 0.7696, 0.3579], ["Cr", "1a", 0.286, 0.1279, 0.2236], ["Si", "1a", 0.4123, 0.7951, 0.8936], ["Si", "1a", 0.9196, 0.4588, 0.5586], ["S", "1a", 0.0348, 0.2906, 0.9669], ["S", "1a", 0.0514, 0.2166, 0.3781], ["S", "1a", 0.0524, 0.8857, 0.3181], ["S", "1a", 0.2645, 0.0223, 0.7516], ["S", "1a", 0.2638, 0.7126, 0.1195], ["S", "1a", 0.2651, 0.6489, 0.8116], ["S", "1a", 0.2884, 0.4617, 0.5567], ["S", "1a", 0.5184, 0.3713, 0.1373], ["S", "1a", 0.5206, 0.0403, 0.0701], ["S", "1a", 0.5367, 0.9632, 0.4857], ["S", "1a", 0.7699, 0.2315, 0.701], ["S", "1a", 0.7703, 0.6071, 0.6378], ["S", "1a", 0.7733, 0.5415, 0.3327], ["S", "1a", 0.7815, 0.7922, 0.8972]], "relaxed_in": "r²SCAN", "starting_structure": "a calculated one from the Materials Project"}, "ground_state": {"method": "r²SCAN", "program": "our DFT code", "energy_above_hull_meV_per_atom": 0, "magnetic_order": "antiferromagnetic"}, "notes_on_the_results": {"notes": ["The remaining notes are on the crystal's structure and ground state.", "The crystal's relaxation began in space group P3 with 23 atoms in the primitive cell, and didn't keep that symmetry.", "Without a U, the gap in r²SCAN of a compound with moments on an open d shell can be several times too narrow."]}, "run_times": {"this_property": ["Our DFT code, r²SCAN single point with Bader charges (46 atoms, 48 k-points, spin-polarised): 2.0 min on 16 vCPUs (AMD EPYC)."]}}